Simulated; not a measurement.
{"series": "CH3C(CH)OH* → CH3C(C)OH* + H*, on the clean faces of conductors", "what_changes": "the face", "about": "These values are gathered from the members' own records, and the series may have further members that aren't given here. A pair of members is compared in the methods that have both. The methods disagree on it if two put it in opposite orders, each by more than any stated margin, and it's otherwise too close to tell if one is within that margin. Signs are counted likewise. A percentage is null where the mean size is within the margin. Agreement between methods doesn't show that they're right.", "quantities": [{"quantity": "the reaction's energy, in eV", "methods_and_checks": ["Plane-wave PAW DFT. rev-vdW-DF2 made the structures and vibrations, from starts that learned potentials proposed, and r²SCAN+rVV10, optB88-vdW and RPBE are single points on those structures. optB88-vdW is close kin to rev-vdW-DF2, so their agreement shows little, and RPBE has no dispersion, so it binds large fragments too weakly. A star marks what is adsorbed. Each fragment is alone in its cell on a clean face, where a film that grows is crowded and rough. Energies are electronic, with no zero-point energy unless they say so. Against 9 binding energies of H, O and small molecules on Ru, Rh and Ir, derived from measurements, the mean absolute error was 0.33 eV (29% of the mean size) in rev-vdW-DF2, 0.49 (43%) in r²SCAN+rVV10, 0.33 (29%) in optB88-vdW and 0.29 (25%) in RPBE. In rev-vdW-DF2, all of them were too strong. RPBE's error is mostly that of NH₃ and two alkanes, which it binds too weakly or not at all. In rev-vdW-DF2, 7 differences between them of over 0.2 eV (0.61 on average) were 25% off, and 100% had the right sign. So rev-vdW-DF2 missed our pass mark (0.2 eV and 25%, with differences under 50% off and 85% right in sign). Trends between faces are barely tested. No measured case had a halogen, a precursor or a large ligand, or was on Mo or a compound."], "members": [{"member": "CsCl-type RuSi(110)", "rev-vdW-DF2": -0.13, "r²SCAN+rVV10": -0.07, "optB88-vdW": -0.15, "RPBE": -0.12}, {"member": "Cu(111)", "rev-vdW-DF2": 0.24, "r²SCAN+rVV10": 0.15, "optB88-vdW": 0.28, "RPBE": 0.31}, {"member": "Ir(100)", "rev-vdW-DF2": -0.54, "r²SCAN+rVV10": -0.6, "optB88-vdW": -0.46, "RPBE": -0.7}, {"member": "Ir(111)", "rev-vdW-DF2": -0.6, "r²SCAN+rVV10": -0.58, "optB88-vdW": -0.59, "RPBE": -0.76}, {"member": "Ir(211)", "rev-vdW-DF2": -0.28, "r²SCAN+rVV10": -0.36, "optB88-vdW": -0.2, "RPBE": -0.14}, {"member": "Rh(111)", "rev-vdW-DF2": -0.52, "r²SCAN+rVV10": -0.49, "optB88-vdW": -0.47, "RPBE": -0.66}, {"member": "Rh(211)", "rev-vdW-DF2": -0.3, "r²SCAN+rVV10": -0.44, "optB88-vdW": -0.15, "RPBE": 0.03}, {"member": "Ru(0001)", "rev-vdW-DF2": -0.46, "r²SCAN+rVV10": -0.44, "optB88-vdW": -0.45, "RPBE": -0.64}], "agreement": {"margin": 0.05, "all methods but RPBE": {"on_each_member's_sign": {"agree": 8, "disagree": 0}, "on_each_pair's_order": {"agree": 19, "disagree": 0, "too_close_to_tell": 9}}, "all methods": {"on_each_member's_sign": {"agree": 7, "disagree": 0, "too_close_to_tell": 1}, "on_each_pair's_order": {"agree": 19, "disagree": 2, "too_close_to_tell": 7}}, "r²SCAN+rVV10 against rev-vdW-DF2": {"on_each_member's_sign": {"agree": 8, "disagree": 0}, "on_each_pair's_order": {"agree": 22, "disagree": 0, "too_close_to_tell": 6}, "mean_difference": -0.03, "mean_absolute_difference_as_percent_of_the_mean_size": 16.3, "mean_absolute_difference_in_changes_between_members_as_percent_of_their_mean_size": 27.0}, "optB88-vdW against rev-vdW-DF2": {"on_each_member's_sign": {"agree": 8, "disagree": 0}, "on_each_pair's_order": {"agree": 22, "disagree": 0, "too_close_to_tell": 6}, "mean_difference": 0.05, "mean_absolute_difference_as_percent_of_the_mean_size": 14.3, "mean_absolute_difference_in_changes_between_members_as_percent_of_their_mean_size": 20.0}, "RPBE against rev-vdW-DF2": {"on_each_member's_sign": {"agree": 7, "disagree": 0, "too_close_to_tell": 1}, "on_each_pair's_order": {"agree": 23, "disagree": 1, "too_close_to_tell": 4}, "mean_difference": -0.0112, "mean_absolute_difference_as_percent_of_the_mean_size": 38.8, "mean_absolute_difference_in_changes_between_members_as_percent_of_their_mean_size": 67.1}}}, {"quantity": "the barrier, as the rise from the reactants to the highest of them, the top and the products, in eV", "methods_and_checks": ["Plane-wave PAW DFT. rev-vdW-DF2 made the structures and vibrations, from starts that learned potentials proposed, and r²SCAN+rVV10, optB88-vdW and RPBE are single points on those structures. optB88-vdW is close kin to rev-vdW-DF2, so their agreement shows little, and RPBE has no dispersion, so it binds large fragments too weakly. A star marks what is adsorbed. Each fragment is alone in its cell on a clean face, where a film that grows is crowded and rough. Energies are electronic, with no zero-point energy unless they say so. Against 15 barriers of small molecules on Ru, Rh, Ir and NiAl, derived from measurements (three are those of functionals that match molecular beams, one of them RPBE), the mean absolute error was 0.41 eV (46% of the mean size) in rev-vdW-DF2, 0.50 (55%) in r²SCAN+rVV10, 0.35 (39%) in optB88-vdW and 0.16 (18%) in RPBE. On average rev-vdW-DF2 put the 7 from the gas 0.56 eV (77%) too low, the 5 splittings on the surface 0.29 eV (31%) too low and the 3 recombinations 0.28 eV (22%) too high. In rev-vdW-DF2, 29 differences between them of over 0.2 eV (0.87 on average) were 58% off, and 86% had the right sign. So rev-vdW-DF2 missed our pass mark (0.2 eV and 25%, with differences under 50% off and 85% right in sign). RPBE met it. Trends between faces are barely tested. No measured case had a halogen, a precursor or a large ligand, or was on Mo or a silicide."], "members": [{"member": "CsCl-type RuSi(110)", "rev-vdW-DF2": 0.2, "r²SCAN+rVV10": 0.24, "optB88-vdW": 0.23, "RPBE": 0.24}, {"member": "Cu(111)", "rev-vdW-DF2": 0.93, "r²SCAN+rVV10": 0.91, "optB88-vdW": 1.0, "RPBE": 1.03}, {"member": "Ir(100)", "rev-vdW-DF2": 0.64, "r²SCAN+rVV10": 0.6, "optB88-vdW": 0.7, "RPBE": 0.64}, {"member": "Ir(111)", "rev-vdW-DF2": 0.1, "r²SCAN+rVV10": 0.11, "optB88-vdW": 0.14, "RPBE": 0.0}, {"member": "Ir(211)", "rev-vdW-DF2": 0.72, "r²SCAN+rVV10": 0.68, "optB88-vdW": 0.84, "RPBE": 0.8}, {"member": "Rh(111)", "rev-vdW-DF2": 0.14, "r²SCAN+rVV10": 0.2, "optB88-vdW": 0.19, "RPBE": 0.03}, {"member": "Rh(211)", "rev-vdW-DF2": 0.48, "r²SCAN+rVV10": 0.46, "optB88-vdW": 0.59, "RPBE": 0.58}, {"member": "Ru(0001)", "rev-vdW-DF2": 0.23, "r²SCAN+rVV10": 0.28, "optB88-vdW": 0.24, "RPBE": 0.06}], "agreement": {"margin": 0.05, "all methods but RPBE": {"on_each_member's_sign": {"agree": 8, "disagree": 0}, "on_each_pair's_order": {"agree": 24, "disagree": 0, "too_close_to_tell": 4}}, "all methods": {"on_each_member's_sign": {"agree": 6, "disagree": 0, "too_close_to_tell": 2}, "on_each_pair's_order": {"agree": 24, "disagree": 0, "too_close_to_tell": 4}}, "r²SCAN+rVV10 against rev-vdW-DF2": {"on_each_member's_sign": {"agree": 8, "disagree": 0}, "on_each_pair's_order": {"agree": 25, "disagree": 0, "too_close_to_tell": 3}, "mean_difference": 0.005, "mean_absolute_difference_as_percent_of_the_mean_size": 8.1, "mean_absolute_difference_in_changes_between_members_as_percent_of_their_mean_size": 13.2}, "optB88-vdW against rev-vdW-DF2": {"on_each_member's_sign": {"agree": 8, "disagree": 0}, "on_each_pair's_order": {"agree": 24, "disagree": 0, "too_close_to_tell": 4}, "mean_difference": 0.0612, "mean_absolute_difference_as_percent_of_the_mean_size": 14.2, "mean_absolute_difference_in_changes_between_members_as_percent_of_their_mean_size": 12.4}, "RPBE against rev-vdW-DF2": {"on_each_member's_sign": {"agree": 6, "disagree": 0, "too_close_to_tell": 2}, "on_each_pair's_order": {"agree": 25, "disagree": 0, "too_close_to_tell": 3}, "mean_difference": -0.0075, "mean_absolute_difference_as_percent_of_the_mean_size": 20.3, "mean_absolute_difference_in_changes_between_members_as_percent_of_their_mean_size": 34.2}}}]}